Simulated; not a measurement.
{"formula": "SrRhPdSb2", "space_group": "P4/nmm", "property": "Mössbauer parameters", "of": {"nucleus": "121Sb"}, "method": {"name": "r²SCAN", "program": "dft", "known_error": "In our tests its isomer shifts missed 16 measured ones by 0.5 mm/s on average, and its quadrupole couplings missed 83 measured ones of various elements, three of them Sb's, by 10% in the median."}, "notes": ["The parameters are for atoms at rest. Velocities are for the γ ray of 37.13 keV. The coupling is eQVzz, for the ground level's tabulated quadrupole moment Q of −543 mb (Stone, IAEA, INDC(NDS)-0833, 2021). A site's number counts its element's sites in the structure's order.", "The isomer shift is against InSb, from the density at the nucleus by a straight line that is fitted to the measured shifts of 16 sites. In our tests that line put InSb itself at +0.47 mm/s, and not at zero. How well it ranks similar crystals hasn't been tested.", "Spin–orbit coupling is left out, which can move the gradients at and beside Sb. In our tests it moved some heavy elements' by next to nothing, and Bi's in Bi₂Se₃ by over half."], "values": {"sites": {"Sb1": {"isomer_shift_mm_per_s": 1.27, "quadrupole_coupling_mm_per_s": 6.97, "Vzz_1e21_V_per_m2": -15.9, "asymmetry": 0, "Vzz_axis": "along c"}, "Sb2": {"isomer_shift_mm_per_s": 1.28, "quadrupole_coupling_mm_per_s": -0.72, "Vzz_1e21_V_per_m2": 1.63, "asymmetry": 0, "Vzz_axis": "along c (towards a neighbouring Rh)"}}, "mean_isomer_shift_mm_per_s": 1.27}, "structure": {"origin_choice": 2, "cell": {"a": 4.678, "c": 10.382}, "sites": [["Sr", "2c", 0.25, 0.25, 0.2467], ["Rh", "2c", 0.25, 0.25, 0.6165], ["Pd", "2a", 0.75, 0.25, 0], ["Sb", "2b", 0.75, 0.25, 0.5], ["Sb", "2c", 0.25, 0.25, 0.8685]], "relaxed_in": "r²SCAN", "starting_structure": "a calculated one from the Open Quantum Materials Database"}, "ground_state": {"method": "r²SCAN", "program": "dft", "energy_above_hull_meV_per_atom": 0, "magnetic_order": "none"}, "notes_on_the_results": {"notes": ["By Löwdin's projections, Sb1's valence shell holds 1.51 s and 3.33 p electrons, of which the p orbital along the axis of Vzz holds 1.25 electrons, and the two across it 1.04 each on average; Sb2's valence shell holds 1.51 s and 3.51 p electrons, of which the p orbital along the axis of Vzz holds 1.12 electrons, and the two across it 1.19 each on average. These counts move charge from anions to cations, so they compare only between sites with like neighbours, and to about 0.03 electron. In our tests such counts followed large changes of a gradient, but not always those of about 10%. In a few test crystals an s electron was worth about −19 mm/s of shift, and a p electron +1."]}, "run_times": {"this_property": ["r²SCAN single point with electric field gradients (10 atoms, 1,800 k-points): 17 s on 16 vCPUs (AMD EPYC).", "r²SCAN single point with electric field gradients (10 atoms, 784 k-points): 33 s on 4 vCPUs (AMD EPYC).", "r²SCAN single point (10 atoms, 384 k-points): 27 s on 4 vCPUs (AMD EPYC).", "Together these used 8.5 vCPU-minutes."]}}